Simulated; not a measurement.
{"film": "MoSi2", "face": "tetragonal MoSi₂(110)", "precursor": "MoCl5", "co_reactants": ["SiH3CH3"], "about": "A calculated cycle of thermal atomic layer deposition (ALD), in growth on one face of the film itself, so it says nothing of nucleation on another material. Its values are calculated, and use a measurement only where they say so. The precursor and the process may never have been tried, and volatility wasn't calculated. * marks an adsorbed species, (g) a gas and (s) a solid. Formulas show which atoms are joined, and no multiple bonds.", "caveat": "In rev-vdW-DF2's tests of this slab with Cl, CO and an adatom, a finer k-mesh than the energies' moved an energy of adsorption by up to 0.005 eV (0.2%), a wider cell (where the site was the same) by 0.007 eV (0.3%), and more held layers by 0.04 eV (2.1%), where the percentages are of those energies' mean size. The film is taken to be this form of the crystal, though it may grow in another, or be amorphous.", "series": ["Thermal ALD on tetragonal MoSi₂(110) with SiH3CH3, in which the metal's precursor changes", "Thermal ALD on tetragonal MoSi₂(110) from MoCl5, in which the co-reactant changes", "Thermal ALD from MoCl5 and SiH3CH3, in which the film or its face changes"], "conditions": "MoCl5 at 10 Pa for 2 s, then SiH3CH3 at 100 Pa for 10 s, each followed by 5 s in vacuum.", "method": {"slab": "The slab was cut from the crystal at rev-vdW-DF2's lattice (a = 3.215, c = 7.867 Å), and is 6.8 Å thick, with its lowest 50% of atoms held and Mo and Si outermost. In rev-vdW-DF2 its surface energy is 8% above that of the lowest face that was tried, (112), at chemical potentials midway between those of the film's equilibria with its two neighbouring solids.", "dft": "Plane-wave PAW DFT in our DFT code. Each adsorbed fragment and each step was calculated alone on a slab about 11 to 14 Å wide. Learned potentials proposed poses and paths, and rev-vdW-DF2 gave the structures and the adsorbates' harmonic vibrations. r²SCAN+rVV10, optB88-vdW and RPBE are single points on those. optB88-vdW is close kin to rev-vdW-DF2, so their agreement shows little. RPBE has no dispersion, and can leave a molecule unbound on those structures, which acts as a false barrier to its landing, so its kinetics means little for bulky precursors.", "network": "The steps were listed by rule: the loss of each ligand, the scissions of small fragments, chosen transfers of H and of ligands, and the ways to volatile products. A step outside that list may be faster. A metal complex or silane that any of our cycles doses is taken only in the pose in which it lands, even where a step makes it on the face. Some have a form that is lower by 0.2 to about 2 eV, so such a step can be far too slow. No step here joins C* to C2*, which can matter. ", "rates": "Harmonic transition-state theory, on the adsorbates' own modes less a saddle's lowest, with those under 50 cm⁻¹ raised to that, and ideal gases with their full entropy. There's no tunnelling, and equivalent paths count once. Diffusion and a molecule's landing in its adsorbed state are assumed to have no barrier. An atom joins or leaves a solid, with no barrier, as a bare adatom. On a flat face a lone one usually lies well above the solid, so the last ligand may leave more easily at a real step or island. A metal atom can also do so with one of the face's O, as at a kink, and in a further run with one halogen. Either can give etching, which may or may not be real. Where DFT's layers of a compound film's own elements, or of Al or Zn, gather into islands, atoms also pass straight between those and the solids, which can speed etching as well as growth, though a step's values are a lone adatom's. Other atoms first have to leave theirs.", "simulation": "Our own mean-field rate equations, with 15 sites a nm² and nothing fitted to measurements, ran from the clean face for up to 100 cycles. Residues can go on building up for thousands, so even a growth that isn't marked as still changing may later fall, or stop. By-products never return, one with a metal, Si or B but no C or H leaves no faster than its vapour pressure in that functional allows (where it isn't also a reactant, and the calculated solids and 100 Pa of O2 can make it up; RPBE's is often many powers of ten above the others', and can give false etching), and the face keeps its structure. In a cycle, residues stay on top and block the face, and a solid that their chemical potentials favour is only noted. The precursor was also run by itself, on the steps that all its cycles on this face share, and once more with its metal's carbides, nitrides, oxides and phosphides free to grow and one atomic layer of the film within reach. Any carbon of its own can also become graphite, with no barrier, in a third such run, and in no other. In those three its own O, and its N except on a nitride, are crowded as its other fragments are. No other solid has a surface of its own, so the model can miss the growth of an oxide that ends a real window. The cycles ended sooner only where they repeated exactly, or were very slow to integrate. Any others are marked as still changing if their deposit varied by over 5% plus 0.005 atoms a nm² in the last 30, unless they swing. A swing's mean can depend on the time steps. The metal and each calculated compound of the film's two elements can grow, with no barrier to nucleation or to mixing, though a bare metal atom reaches a compound only through its pure solid, and one atomic layer of the earlier film can react in each cycle, or in the whole of a reactant's run by itself. Many windows rest on that depth. Si or B that nothing takes up stays adsorbed, so its dose limits itself by assumption. Bare foreign adatoms that are under 1e-20 a site name no solid, unless the face also holds islands of them, or bare carbon chains.", "crowding": "A fragment's binding weakens as in DFT's layers of it, or of one with the same two or more atoms other than H, and steeply beyond the densest, which a small cell can make too sharp for a large ligand. Any other, and NH3, is raised by the layer's spreading pressure times its van der Waals footprint, and if it's volatile by at most its binding. Any attraction in DFT's layers is left out, unless single atoms gather into islands. A gas with a calculated vapour pressure counts as volatile above 1e-4 Pa, a sharp switch that can itself start or stop the growth. Only this cycle's own layers lend their curves, so another cycle on this face may crowd the same fragment differently. A molecule that may lie on top of the layer takes almost no room, so one that evaporates slowly can pile up past a layer. A metal complex's saddle is raised as its reactants are, and any other by the mean of its two sides. There are no hydrogen bonds between unlike species, so NH3 and H2O are hindered too much. In 5678 of our rev-vdW-DF2 calculations of a fragment or a saddle in a layer of another, made after this rule was chosen, the mean rise was 0.52 eV, and 0.80 eV by this rule, whose mean error was 0.50 eV (77% of the rises' mean size). 40% of those layers were of O, CO, Cl or F, and 75% on pure metals. A full layer can jam, since a step's products need their whole size in it, which can give a false lack of growth. Growth can be very sensitive to those sizes: making one residue 7% smaller cut one cycle's a hundredfold, and giving fragments that differ only in H their own sizes, in place of one, moved some onsets by over 200 K, in several functionals alike. The model also assumes that H crowds only H, that bare metal atoms crowd only each other, that a co-reactant's own O, N, halogen, Si, B, Al or Zn species crowd only each other (but for O beside a halide or oxide precursor), and that all the rest crowd each other. In DFT's layers those groups do crowd each other. The assumption stands in for a real layer's defects and for reactions on top of it, so the groups' amounts can add up to more than a real face holds. One further run has a single group."}, "checks_against_measurements": ["This model missed our pass mark against published processes (70% of each outcome right, and temperatures within 50 K, better than guessing their median and 75% in order). So did an earlier version, whose cases guided its changes. It ran at its own doses, on flat faces, and is fitted to no case, but wasn't built blind to any. Growth counted, self-limited or not, at any temperature that the paper tried, unless one foreign solid stayed favoured. The figures are rev-vdW-DF2's. Its new cases are too few for a pass. Of 6 processes that grew the metal, it grew it in 3, but all of those are just old cases with one more dose. In 6 that grew an oxide or a nitride, it grew no metal, but nothing else either. For 7 precursors, its temperatures of decomposition were a mean 219 K from the published ones (42% of the absolute temperature; +162 K with its sign), or 120 K (23%; +40 K) if their carbon can become graphite, against 85 K for guessing their median. Many of the published ones are only upper bounds, and one is disputed. On the old cases, which are no test of the changes, it grew the metal in 19 of the 24 that did (RPBE in 4, and rev-vdW-DF2 in 2 if every adsorbate crowds every other), and wrongly in 3 of the 11 that didn't. It was off by 78 K (16%; +58 K) in 18 lowest reported temperatures of growth, against 47 K for guessing, and by 267 K (50%; +255 K) in 8 of decomposition, or 126 K (24%; +37 K) with graphite, against 86 K. Temperatures outside 50 to 650 °C count as those ends, and without graphite 9 of the 15 precursors didn't decompose below 650 °C. Most of the processes that grew the metal burn the ligands of Ru, Rh or Ir, and none confirms the model's growth from a chloride, or of a silicide or an aluminide.", "The model also missed our pass mark on published processes for Co, Cu, Ni, Pt, W and four nitrides, with no silicide or aluminide among them. They were listed beforehand, but the model was then changed after runs on closely related cycles, and a few weren't calculated. In rev-vdW-DF2 it grew the metal in 13 of 15 that did (7 if every adsorbate crowds every other, and 4 in RPBE), though two of those were only a Cu precursor's own decomposition. The count stayed at 13 until more of nitrogen's steps were added, which made it 14, but that came after these results had been seen, so the gain is no test. It grew the metal in just 2 of 12 more that had been set aside as poorer tests. It grew a conducting nitride in 2 of 10 that did, and only from 450 °C. Of 28 that gave an oxide, another nitride or nothing, it wrongly grew the conductor in 11 (4 with that crowding), and nothing in 14. With O₂ or O₃ as the only co-reactant, all 12 processes of Co, Cu, Ni and W really gave oxides, but it gave the metal in 7. It was off by a mean 122 K (23% of the absolute temperature; +89 K with its sign) in 11 lowest reported temperatures of growth, most of all on the nitrides, against 79 K for guessing their median. In 11 temperatures of decomposition, many only bounds and none on Cu or Ni, it was off by 264 K (51%; +264 K), or 135 K (26%; +84 K) with graphite, against 66 K. Those figures count as 650 °C the 2 that didn't grow below that, and the 7 that didn't decompose (1 with graphite).", "Against the tabulated enthalpies of 26 whole reactions of 12 precursors (halides, carbonyls and RuO₄), for each molecule of precursor, the mean absolute error was 1.57 eV (47% of the mean size) in rev-vdW-DF2, 1.59 (47%) in r²SCAN+rVV10, 1.94 (57%) in optB88-vdW and 1.76 (52%) in RPBE. Every one was too far uphill in every method, so the methods' spread doesn't show this error. VASP repeated three of them in all but RPBE, and was a further 0.05 to 0.36 eV uphill (2% to 13% of the error). In rev-vdW-DF2, 93 differences between them of over 0.3 eV (5.1 on average) were 15% off, and 95% had the right sign. So rev-vdW-DF2 missed our pass mark (0.5 eV and 15%). For 3 that burn two precursors' ligands, the mean absolute error was 5.53 eV (8.9% of the mean size) in rev-vdW-DF2, 4.46 (7.1%) in r²SCAN+rVV10, 5.67 (9.1%) in optB88-vdW and 4.88 (7.8%) in RPBE. So rev-vdW-DF2 missed our pass mark (the same).", "Against 15 barriers of small molecules on Ru, Rh, Ir and NiAl, derived from measurements (three are those of functionals that match molecular beams, one of them RPBE), the mean absolute error was 0.41 eV (46% of the mean size) in rev-vdW-DF2, 0.50 (55%) in r²SCAN+rVV10, 0.35 (39%) in optB88-vdW and 0.16 (18%) in RPBE. On average rev-vdW-DF2 put the 7 from the gas 0.56 eV (77%) too low, the 5 splittings on the surface 0.29 eV (31%) too low and the 3 recombinations 0.28 eV (22%) too high. In rev-vdW-DF2, 29 differences between them of over 0.2 eV (0.87 on average) were 58% off, and 86% had the right sign. So rev-vdW-DF2 missed our pass mark (0.2 eV and 25%, with differences under 50% off and 85% right in sign). RPBE met it. Trends between faces are barely tested. No measured case had a halogen, a precursor or a large ligand, or was on Mo or a silicide.", "Against 9 binding energies of H, O and small molecules on Ru, Rh and Ir, derived from measurements, the mean absolute error was 0.33 eV (29% of the mean size) in rev-vdW-DF2, 0.49 (43%) in r²SCAN+rVV10, 0.33 (29%) in optB88-vdW and 0.29 (25%) in RPBE. In rev-vdW-DF2, all of them were too strong. RPBE's error is mostly that of NH₃ and two alkanes, which it binds too weakly or not at all. In rev-vdW-DF2, 7 differences between them of over 0.2 eV (0.61 on average) were 25% off, and 100% had the right sign. So rev-vdW-DF2 missed our pass mark (0.2 eV and 25%, with differences under 50% off and 85% right in sign). Trends between faces are barely tested. No measured case had a halogen, a precursor or a large ligand, or was on Mo or a compound."], "this_network": {"fragments": 49, "steps": {"with a saddle": 69, "with no saddle on their lowest proposed path": 3, "with an estimated top": 2, "dropped, since a fragment of theirs falls apart by itself": 1}, "layers": 12}, "how_steps_are_given": "Each functional's list is the reaction energy and the barrier (electronic, in eV), and log10 of the rate constant per second at 200, 300 and 400 °C. All are for the bare face, and count from reactants that lie apart, so crowding changes them. A rate is the constant times each reactant's coverage, and a landing's is for one site at its dose's pressure. The bonds and the prefactor are rev-vdW-DF2's, and the prefactor goes with the electronic barrier at 300 °C. The lists of fastest steps rank only scissions, chosen transfers and desorption, and not additions or most other reverse steps, which may be faster.", "cycle": {"simulation": "rev-vdW-DF2's at 400 °C", "outcome": "no growth of MoSi2, with solid C favoured; a dose converts or removes nearly all of the main solid within reach, so the amounts may depend on that assumed depth", "route": "A closed route for one unit of film, which doesn't run at any useful rate. It's pieced together from the commonest steps in any of that simulation's cycles, with a preference for taking up a co-reactant and for ordinary by-products.", "net": {"reaction": "MoCl5(g) + 11/3 SiH3CH3(g) → MoSi2(s) + 5/3 SiCl3CH3(g) + 9/2 H2(g) + 2 CH4(g)", "electronic energy, and free energy at 200, 300 and 400 °C with each gas at 1 bar, in eV": {"rev-vdW-DF2": [-6.0, -7.46, -7.75, -8.05], "r²SCAN+rVV10": [-6.17, -7.63, -7.92, -8.22], "optB88-vdW": [-5.34, -6.8, -7.09, -7.39], "RPBE": [-5.36, -6.83, -7.12, -7.42]}, "agreement": "The functionals agree on the sign at 300 °C, where they differ by up to 0.83 eV, or 11% of its mean size.", "by_other_methods": {"about": "Enthalpy at 298 K, partly from measurement. The gases and the solid's free atoms are in each method, in Gaussians, with rev-vdW-DF2's vibrations. The atoms condense by their elements' measured enthalpies of sublimation (CRC Handbook, 2000), and a compound forms from its elements in rev-vdW-DF2. It has no spin–orbit coupling, whose lowering of a heavy atom would put deposition further downhill. No rate or simulation uses it. Against the tabulated enthalpies of 12 reductions of gaseous halides and oxides by H₂, the mean absolute error was 0.46 eV (20% of the mean size) in ωB97M-V, 0.55 (23%) in ωB97M(2) and 0.35 (15%) in CCSD(T). So ωB97M-V missed our pass mark (0.5 eV and 15%). On the 26 reactions by which the slabs' methods were checked, the mean absolute error was 0.72 eV (21% of the mean size) in ωB97M-V, 0.85 (25%) in ωB97M(2) and 0.32 (9.4%) in CCSD(T). On the 3 that burn ligands, the mean absolute error was 1.68 eV (2.7% of the mean size) in ωB97M-V, 1.68 (2.7%) in ωB97M(2) and 0.32 (2.1%) in CCSD(T) (on the 1 that gave a value). No scored case had Rh or Ir.", "enthalpy_at_25_°C_eV": {"CCSD(T)": -7.75, "ωB97M-V": -7.66, "ωB97M(2)": -7.2}}}, "doses": [{"dose": "MoCl5", "sum": "MoCl5(g) → Mo(s) + 5 Cl*", "steps": [{"step": "MoCl5(g) → MoCl5*", "rev-vdW-DF2": [-5.8, 0.0, 3.7, 3.6, 3.6], "r²SCAN+rVV10": [-6.05, 0.0, 3.7, 3.6, 3.6], "optB88-vdW": [-5.74, 0.0, 3.7, 3.6, 3.6], "RPBE": [-3.82, 0.0, 3.7, 3.6, 3.6]}, {"step": "MoCl5* → MoCl4* + Cl*", "rev-vdW-DF2": [-0.53, 0.42, 8.6, 9.3, 9.9], "r²SCAN+rVV10": [-0.57, 0.41, 8.6, 9.4, 10.0], "optB88-vdW": [-0.55, 0.39, 8.8, 9.6, 10.1], "RPBE": [-0.53, 0.3, 9.8, 10.4, 10.8], "bonds_at_the_saddle": "Mo–Cl 3.73 Å", "log10_prefactor": 13.0}, {"step": "MoCl4* → MoCl3* + Cl*", "rev-vdW-DF2": [0.39, 0.67, 6.2, 7.4, 8.3], "r²SCAN+rVV10": [0.32, 0.59, 7.0, 8.1, 8.9], "optB88-vdW": [0.33, 0.63, 6.6, 7.8, 8.6], "RPBE": [0.2, 0.57, 7.2, 8.3, 9.0], "bonds_at_the_saddle": "Mo–Cl 3.41 Å", "log10_prefactor": 13.3}, {"step": "MoCl3* → MoCl2* + Cl*", "note": "Its lowest proposed path only rose, with no saddle, so the barrier is a lower bound for that path.", "rev-vdW-DF2": [-0.01, 0.07, 11.7, 11.8, 11.9], "r²SCAN+rVV10": [0.03, 0.05, 11.8, 11.9, 12.0], "optB88-vdW": [-0.03, 0.06, 11.8, 11.9, 11.9], "RPBE": [-0.09, 0.07, 11.7, 11.8, 11.9], "log10_prefactor": 12.4}, {"step": "MoCl2* → MoCl* + Cl*", "rev-vdW-DF2": [0.58, 0.82, 4.2, 5.7, 6.8], "r²SCAN+rVV10": [0.88, 1.15, 0.7, 2.8, 4.3], "optB88-vdW": [0.52, 0.79, 4.5, 5.9, 7.0], "RPBE": [0.34, 0.67, 5.8, 7.0, 7.9], "bonds_at_the_saddle": "Mo–Cl 3.29 Å", "log10_prefactor": 12.9}, {"step": "MoCl* → Mo* + Cl*", "rev-vdW-DF2": [0.68, 0.84, 3.5, 5.0, 6.1], "r²SCAN+rVV10": [0.81, 0.96, 2.2, 4.0, 5.2], "optB88-vdW": [0.68, 0.85, 3.4, 4.9, 6.0], "RPBE": [0.89, 1.07, 1.0, 3.0, 4.4], "bonds_at_the_saddle": "Mo–Cl 3.49 Å", "log10_prefactor": 12.4}, {"step": "Mo* → Mo(s)", "reaction_energy_eV": {"rev-vdW-DF2": -1.89, "r²SCAN+rVV10": -2.04, "optB88-vdW": -1.8, "RPBE": -1.8}}]}, {"dose": "SiH3CH3", "sum": "Mo(s) + 11/3 SiH3CH3(g) + 5 Cl* → MoSi2(s) + 5/3 SiCl3CH3(g) + 9/2 H2(g) + 2 CH4(g)", "steps": [{"step": "SiH3CH3(g) → SiH3CH3*", "times": "11/3", "rev-vdW-DF2": [-1.36, 0.0, 5.1, 5.0, 5.0], "r²SCAN+rVV10": [-1.48, 0.0, 5.1, 5.0, 5.0], "optB88-vdW": [-1.22, 0.0, 5.1, 5.0, 5.0], "RPBE": [-0.53, 0.0, 5.1, 5.0, 5.0]}, {"step": "SiH3CH3* → SiH2CH3* + H*", "times": "11/3", "rev-vdW-DF2": [0.03, 0.03, 12.7, 12.7, 12.8], "r²SCAN+rVV10": [0.13, 0.13, 11.6, 12.0, 12.3], "optB88-vdW": [-0.03, 0.01, 12.7, 12.7, 12.8], "RPBE": [-0.01, 0.02, 12.6, 12.7, 12.7], "bonds_at_the_saddle": "Si–H 2.31 Å", "log10_prefactor": 13.0}, {"step": "SiH2CH3* → SiHCH3* + H*", "times": "11/3", "rev-vdW-DF2": [-0.3, 0.24, 11.0, 11.4, 11.6], "r²SCAN+rVV10": [-0.38, 0.2, 11.4, 11.7, 11.9], "optB88-vdW": [-0.24, 0.28, 10.5, 11.0, 11.3], "RPBE": [-0.26, 0.29, 10.5, 10.9, 11.3], "bonds_at_the_saddle": "Si–H 2.77 Å", "log10_prefactor": 13.5}, {"step": "SiHCH3* → SiCH3* + H*", "times": "11/3", "note": "Its lowest proposed path had no saddle. Any further barrier is the height of a pose on that path over the lowest one.", "rev-vdW-DF2": [0.13, 0.13, 13.0, 13.1, 13.1], "r²SCAN+rVV10": [0.18, 0.18, 12.5, 12.9, 13.1], "optB88-vdW": [0.12, 0.12, 13.0, 13.1, 13.1], "RPBE": [0.14, 0.14, 12.9, 13.1, 13.1], "log10_prefactor": 14.3}, {"step": "SiCH3* → CH3* + Si*", "times": "2", "rev-vdW-DF2": [0.42, 1.05, 1.3, 3.2, 4.5], "r²SCAN+rVV10": [0.52, 1.22, -0.6, 1.7, 3.2], "optB88-vdW": [0.42, 1.06, 1.2, 3.1, 4.5], "RPBE": [0.72, 1.28, -1.1, 1.2, 2.8], "bonds_at_the_saddle": "C–Si 2.33 Å", "log10_prefactor": 12.4}, {"step": "SiCH3* + Cl* → SiClCH3*", "times": "5/3", "rev-vdW-DF2": [0.3, 0.32, 8.4, 9.0, 9.4], "r²SCAN+rVV10": [0.29, 0.32, 8.4, 9.0, 9.4], "optB88-vdW": [0.32, 0.33, 8.3, 8.9, 9.3], "RPBE": [0.36, 0.38, 7.7, 8.4, 8.9], "bonds_at_the_saddle": "Si–Cl 2.60 Å", "log10_prefactor": 11.7}, {"step": "SiClCH3* + Cl* → SiCl2CH3*", "times": "5/3", "rev-vdW-DF2": [0.19, 0.29, 9.6, 10.1, 10.5], "r²SCAN+rVV10": [0.35, 0.4, 8.4, 9.1, 9.6], "optB88-vdW": [0.2, 0.25, 10.0, 10.4, 10.7], "RPBE": [0.33, 0.33, 8.9, 9.6, 10.1], "bonds_at_the_saddle": "Si–Cl 2.92 Å", "log10_prefactor": 12.6}, {"step": "SiCl2CH3* + Cl* → SiCl3CH3*", "times": "5/3", "rev-vdW-DF2": [0.33, 0.75, 4.0, 5.4, 6.4], "r²SCAN+rVV10": [0.31, 0.76, 4.0, 5.4, 6.4], "optB88-vdW": [0.31, 0.78, 3.7, 5.1, 6.2], "RPBE": [0.38, 0.85, 2.9, 4.5, 5.6], "bonds_at_the_saddle": "Si–Cl 3.73 Å", "log10_prefactor": 12.0}, {"step": "SiCl3CH3* → SiCl3CH3(g)", "times": "5/3", "rev-vdW-DF2": [1.7, 1.7, -0.7, 2.2, 4.3], "r²SCAN+rVV10": [1.56, 1.56, 0.8, 3.5, 5.4], "optB88-vdW": [1.73, 1.73, -1.1, 2.0, 4.1], "RPBE": [0.23, 0.23, 13.0, 13.1, 13.1], "log10_prefactor": 17.2}, {"step": "CH3* + H* → CH4*", "times": "2", "rev-vdW-DF2": [-0.41, 0.5, 8.0, 9.0, 9.7], "r²SCAN+rVV10": [-0.48, 0.52, 7.8, 8.8, 9.5], "optB88-vdW": [-0.44, 0.54, 7.6, 8.7, 9.4], "RPBE": [-0.66, 0.4, 9.1, 9.9, 10.5], "bonds_at_the_saddle": "C–H 1.67 Å", "log10_prefactor": 13.4}, {"step": "CH4* → CH4(g)", "times": "2", "rev-vdW-DF2": [0.24, 0.24, 11.4, 11.7, 11.9], "r²SCAN+rVV10": [0.28, 0.28, 11.0, 11.3, 11.5], "optB88-vdW": [0.25, 0.25, 11.3, 11.6, 11.8], "RPBE": [-0.14, 0.0, 13.0, 13.1, 13.1], "log10_prefactor": 13.8}, {"step": "1/2 Mo(s) + Si* → 1/2 MoSi2(s)", "times": "2", "reaction_energy_eV": {"rev-vdW-DF2": -0.36, "r²SCAN+rVV10": -0.43, "optB88-vdW": -0.25, "RPBE": -0.44}}, {"step": "2 H* → H2*", "times": "9/2", "rev-vdW-DF2": [-0.14, 0.15, 11.0, 11.3, 11.5], "r²SCAN+rVV10": [-0.21, 0.1, 11.5, 11.7, 11.8], "optB88-vdW": [-0.1, 0.22, 10.3, 10.7, 11.0], "RPBE": [-0.2, 0.11, 11.4, 11.6, 11.8], "bonds_at_the_saddle": "H–H 1.38 Å", "log10_prefactor": 12.6}, {"step": "H2* → H2(g)", "times": "9/2", "rev-vdW-DF2": [0.61, 0.61, 8.6, 9.6, 10.3], "r²SCAN+rVV10": [0.69, 0.69, 7.7, 8.9, 9.7], "optB88-vdW": [0.55, 0.55, 9.3, 10.1, 10.7], "RPBE": [0.38, 0.38, 11.1, 11.6, 12.0], "log10_prefactor": 15.0}]}]}, "competing_reactions": {"fastest_steps_of_each_reactant_and_ligand": {"MoCl5*": [{"step": "MoCl5* → MoCl4* + Cl*", "values": "as above"}, {"step": "MoCl5* + SiH3* → MoCl4* + SiH3Cl*", "rev-vdW-DF2": [-0.42, 0.59, 6.4, 7.5, 8.3], "r²SCAN+rVV10": [-0.47, 0.57, 6.6, 7.6, 8.4], "optB88-vdW": [-0.4, 0.59, 6.3, 7.4, 8.2], "RPBE": [-0.35, 0.66, 5.6, 6.8, 7.7], "bonds_at_the_saddle": "Mo–Cl 3.17 Å, Cl–Si 2.87 Å", "log10_prefactor": 12.7}, {"step": "MoCl5* + Si* → MoCl4* + SiCl*", "rev-vdW-DF2": [-0.11, 0.74, 5.0, 6.4, 7.4], "r²SCAN+rVV10": [-0.22, 0.79, 4.6, 6.0, 7.1], "optB88-vdW": [-0.09, 0.71, 5.4, 6.7, 7.7], "RPBE": [-0.34, 0.63, 6.3, 7.4, 8.3], "bonds_at_the_saddle": "Mo–Cl 3.80 Å, Cl–Si 2.39 Å", "log10_prefactor": 13.0}, {"step": "MoCl5* → MoCl5(g)", "rev-vdW-DF2": [5.8, 5.8, -42.3, -31.7, -24.3], "r²SCAN+rVV10": [6.05, 6.05, -44.9, -33.9, -26.1], "optB88-vdW": [5.74, 5.74, -41.6, -31.2, -23.8], "RPBE": [3.82, 3.82, -21.1, -14.3, -9.4], "log10_prefactor": 19.3}], "SiH3CH3*": [{"step": "SiH3CH3* → SiH2CH3* + H*", "values": "as above"}, {"step": "SiH3CH3* → SiH3CH3(g)", "rev-vdW-DF2": [1.36, 1.36, 1.5, 4.0, 5.7], "r²SCAN+rVV10": [1.48, 1.48, 0.3, 3.0, 4.9], "optB88-vdW": [1.22, 1.22, 3.0, 5.3, 6.8], "RPBE": [0.53, 0.53, 10.3, 11.3, 12.0], "log10_prefactor": 16.0}, {"step": "SiH3CH3* → SiH3* + CH3*", "rev-vdW-DF2": [0.5, 1.11, -0.1, 2.0, 3.5], "r²SCAN+rVV10": [0.61, 1.2, -1.1, 1.2, 2.8], "optB88-vdW": [0.45, 1.12, -0.2, 1.9, 3.4], "RPBE": [0.59, 1.21, -1.1, 1.2, 2.7], "bonds_at_the_saddle": "C–Si 2.30 Å", "log10_prefactor": 11.8}]}, "the_precursor_alone": {"about": "One dose and purge of the precursor on the clean face at 400 °C, in rev-vdW-DF2's simulation.", "gases_given_off_less_taken_up_per_nm2": {"MoCl5(g)": -14000, "MoCl4(g)": 14000, "Cl2(g)": 7000, "SiCl4(g)": 10, "Cl(g)": 0.048}, "left_on_each_nm2": {"Cl*": 6.9, "MoCl5*": 0.57}, "doubt": "For its gases to leave at 400 °C, the model's crowding has to weaken their binding: MoCl4's by at least 2.4 eV and Cl2's by at least 2.4 eV. On a real face they may stay, or react in another way.", "one_of_its_routes": "MoCl5(g) → MoCl4(g) + 1/2 Cl2(g)", "steps": [{"step": "MoCl5(g) → MoCl5*", "values": "as above"}, {"step": "MoCl5* → MoCl4* + Cl*", "values": "as above"}, {"step": "MoCl4* → MoCl4(g)", "rev-vdW-DF2": [5.08, 5.08, -34.6, -25.4, -18.9], "r²SCAN+rVV10": [5.08, 5.08, -34.7, -25.4, -19.0], "optB88-vdW": [4.99, 4.99, -33.7, -24.6, -18.3], "RPBE": [3.08, 3.08, -13.3, -7.8, -4.0], "log10_prefactor": 19.3}, {"step": "2 Cl* → Cl2(g)", "times": "1/2", "note": "No minimum was found for Cl2*, whose pieces stand for it.", "rev-vdW-DF2": [4.62, 4.62, -33.6, -25.2, -19.3], "r²SCAN+rVV10": [4.88, 4.88, -36.3, -27.4, -21.2], "optB88-vdW": [4.72, 4.72, -34.6, -26.0, -20.0], "RPBE": [3.93, 3.93, -26.2, -19.0, -14.0], "log10_prefactor": 15.5}]}, "by_thermodynamics": {"about": "Each reactant's most favourable overall reaction by itself or with the film, whatever its rate, among the calculated solids and this network's gases, by rev-vdW-DF2's free energy at 300 °C.", "MoCl5": {"reaction": "1.321 MoSi2(s) + MoCl5(g) → 0.4643 Mo5Si3(s) + 5/4 SiCl4(g)", "electronic energy, and free energy at 200, 300 and 400 °C with each gas at 1 bar, in eV": {"rev-vdW-DF2": [-2.58, -2.65, -2.66, -2.68], "r²SCAN+rVV10": [-2.73, -2.8, -2.82, -2.83], "optB88-vdW": [-2.62, -2.69, -2.71, -2.72], "RPBE": [-2.53, -2.6, -2.62, -2.63]}, "agreement": "The functionals agree on the sign at 300 °C, where they differ by up to 0.20 eV, or 7% of its mean size."}, "SiH3CH3": {"reaction": "SiH3CH3(g) → SiC(s) + 3 H2(g)", "electronic energy, and free energy at 200, 300 and 400 °C with each gas at 1 bar, in eV": {"rev-vdW-DF2": [-0.01, -1.2, -1.38, -1.57], "r²SCAN+rVV10": [0.08, -1.11, -1.29, -1.48], "optB88-vdW": [0.03, -1.17, -1.35, -1.53], "RPBE": [0.6, -0.59, -0.77, -0.96]}, "agreement": "The functionals agree on the sign at 300 °C, where they differ by up to 0.61 eV, or 51% of its mean size."}}, "decomposition_in_the_gas": {"method": "Single points in Gaussian bases in our DFT code, on PBE0-D3(BJ) structures, for the single steps that a search with the learned potential OrbMol-v2 found likeliest. Saddles have transition-state theory's rates, and bonds that break without one a ceiling, from rejoining at every collision. The rates are for 10 Pa of the vapour in 100 Pa of N2, and are forward ones alone, so less is lost where the products rejoin. Surfaces, chains and routes of several steps aren't counted, and can be far faster. Against 5 measured rates of silanes' and aluminium alkyls' eliminations at high pressure, the rates were off by a mean factor of 18.1 in ωB97M-V, 19.8 in PBE0-D3(BJ) and 86.0 in r²SCAN-D4. As free-energy barriers, in ωB97M-V, 8 differences between them of over 0.2 eV (0.68 on average) were 29% off, and 100% had the right sign. So ωB97M-V missed our pass mark (tenfold, with differences under 50% off and 85% right in sign). No transition metal's rate was checked, nor the slowing at low pressure. These rates aren't in the simulation.", "MoCl5": {"fastest_at_400_°C": "MoCl5 → MoCl4 + Cl", "log10 of a ceiling on the calculated channels' forward rate per second at 200, 300 and 400 °C": {"ωB97M-V": [-2.2, 0.4, 2.0], "PBE0-D3(BJ)": [-3.7, -0.8, 1.1], "r²SCAN-D4": [-5.9, -2.4, -0.1], "ωB97M(2)": [-4.0, -1.0, 0.9], "CCSD(T)": [-3.0, -0.3, 1.5]}}, "SiH3CH3": {"fastest_at_400_°C": "SiH3CH3 → SiHCH3 + H2", "doubts": ["This molecule is one of the check's. At 915 °C and high pressure, ωB97M-V's rate for single molecules is 1.8 times too slow."], "log10 of the calculated channels' forward rate per second at 200, 300 and 400 °C": {"ωB97M-V": [-14.1, -9.2, -5.7], "PBE0-D3(BJ)": [-12.9, -8.2, -4.9], "r²SCAN-D4": [-12.6, -7.9, -4.7], "ωB97M(2)": [-15.1, -10.0, -6.4], "CCSD(T)": [-14.6, -9.5, -6.0]}}}}, "simulated_growth": {"about": "Simulated every 25 °C. Growth is the metal's atoms a nm² in the last cycle, and counts from 0.15. It's unlimited, as in chemical vapour deposition, if it's over 30 or if a dose of the precursor by itself still deposits over a quarter as much after 200 to 1,900 s of it, on the shared steps, which lack any traps or routes that this cycle's add. That deposit may then still be changing, by tenfold or more. What one reactant deposits otherwise is named at about that share, and etching is a net loss of the metal. Such rates assume an endless supply of gas. Self-limited growth needn't be saturated, since the cycle may clear the residues that stop a reactant by itself. A window is where growth is self-limited, the metal's share of the deposit is within 9 at.% of the film's, the precursor doesn't go on depositing with its residues, and no foreign solid is named. One is named only if it's favoured at the end of every dose (in unlimited growth, of the precursor's), among the elements and the incomplete set of compounds, nearly all binary, that were calculated. The face also has to hold over one atom a nm² of each of its foreign elements, even if only in whole ligands, so a solid may be favoured within a window too. Of several, the one that gains most for each of its atoms is named, though another may be more stable. All four functionals put every checked deposition from a halide, a carbonyl or RuO4 too far uphill, by about half of its enthalpy's mean size, so a lack of growth, or etching, may be false even where they agree.", "doubt": "MoCl4 leaves as fast as its vapour pressure in the model allows at 75 °C in optB88-vdW. That rate is an upper bound, and the pressure can be several powers of ten off, so any etching, onset or end of growth there is unsure. In rev-vdW-DF2 at 275 to 300 and 400 °C a dose converts or removes nearly all of the main solid in the one layer within reach, so with a deeper reach it might go on. Whether rev-vdW-DF2 has a window rests on which adsorbates are assumed to crowd each other.", "rev-vdW-DF2": {"outcomes": {"50 to 250 °C": "no growth of MoSi2, with solid C favoured", "275 to 300 °C": "no growth of MoSi2, with solid C favoured; a dose converts or removes nearly all of the main solid within reach, so the amounts may depend on that assumed depth", "325 to 375 °C": "no growth of MoSi2, with solid C favoured", "400 to 650 °C": "no growth of MoSi2, with solid C favoured; a dose converts or removes nearly all of the main solid within reach, so the amounts may depend on that assumed depth"}, "°C": [100, 150, 200, 250, 300, 350, 400], "Mo in a cycle": [0, 0, 0, 0, 0, 0, 0], "Si in a cycle": [0, 0, -0.0099, 0, 0, 0, 0], "Mo from the precursor alone": [0, 0, 0, 0, 0, 0, -0.018], "still_changing_in_the_last_cycle": "200 to 225 °C", "earlier_cycles_that_did_grow_where_the_last_doesn't,_if_ten_or_more": {"200 °C": 22}, "at_400_°C_where_the_cycles_give_no_growth": {"left_on_each_nm2": {"Si*": 14, "C2*": 9.6}}}, "r²SCAN+rVV10": {"outcomes": {"50 to 150 °C": "no growth of MoSi2, with solid C favoured", "175 to 200 °C": "no growth of MoSi2, with solid C favoured; a dose converts or removes nearly all of the main solid within reach, so the amounts may depend on that assumed depth", "225 to 275 °C": "no growth of MoSi2, with solid C favoured", "300 to 650 °C": "no growth of MoSi2, with solid C favoured; a dose converts or removes nearly all of the main solid within reach, so the amounts may depend on that assumed depth"}, "°C": [100, 150, 200, 250, 300, 350, 400], "Mo in a cycle": [0, 0, 0, 0, 0, 0, 0], "Si in a cycle": [-0.0071, 0, -0.039, 0, 0, 0, 0], "Mo from the precursor alone": [0, 0, 0, 0, 0, 0, 0], "still_changing_in_the_last_cycle": "100, 225, 300 and 600 to 650 °C", "where_the_film_loses_almost_only_Si,_which_can't_last": "75, 175 to 200 and 275 °C", "at_400_°C_where_the_cycles_give_no_growth": {"left_on_each_nm2": {"Si*": 14, "C2*": 8.8}, "most_limiting_step": "CHC* + H* → C2H2*, in the dose and purge of SiH3CH3. Its barrier on the bare face is 0.82 eV. Made ten times faster both ways, it raises the growth a few cycles later from -2.2e-08 to 8.8e-07, the most of 52 tried that pile up no residue. Over the last 20 of 200 more cycles the mean growth is 3.5e-06 with that haste, and -2.2e-08 without."}}, "optB88-vdW": {"outcomes": {"50 to 150 °C": "no growth of MoSi2, with solid C favoured", "175 °C": "no growth of MoSi2, with solid C favoured; a dose converts or removes nearly all of the main solid within reach, so the amounts may depend on that assumed depth", "200 to 250 °C": "no growth of MoSi2, with solid C favoured", "275 to 650 °C": "no growth of MoSi2, with solid C favoured; a dose converts or removes nearly all of the main solid within reach, so the amounts may depend on that assumed depth"}, "°C": [100, 150, 200, 250, 300, 350, 400], "Mo in a cycle": [0, 0, 0, 0, 0, 0, 0], "Si in a cycle": [0, -0.0051, -0.0081, 0, -0.023, 0, 0], "Mo from the precursor alone": [0, 0, 0, 0, 0, 0, -0.27], "still_changing_in_the_last_cycle": "200 to 225 and 300 °C", "where_the_film_loses_almost_only_Si,_which_can't_last": "150 and 275 °C", "earlier_cycles_that_did_grow_where_the_last_doesn't,_if_ten_or_more": {"200 °C": 22}, "at_400_°C_where_the_cycles_give_no_growth": {"left_on_each_nm2": {"Si*": 14, "C2*": 9.4}}}, "RPBE": {"outcomes": {"50 to 75 °C": "no growth of MoSi2", "100 to 650 °C": "no growth of MoSi2, with solid C favoured"}, "°C": [100, 150, 200, 250, 300, 350, 400], "Mo in a cycle": [0, 0, 0, 0, 0, 0, 0], "Si in a cycle": [0, 0, 0, 0, 0, 0, 0], "Mo from the precursor alone": [0, 0, 0, 0, -0.011, "etches all within reach", "etches all within reach"], "still_changing_in_the_last_cycle": "300 to 325 °C", "at_400_°C_where_the_cycles_give_no_growth": {"left_on_each_nm2": {"Si*": 14, "C2*": 5.8}}}, "rev-vdW-DF2, if every adsorbate crowds every other": {"50 to 225 °C": "no growth of MoSi2, with solid MoCl2 favoured", "250 °C": "no growth of MoSi2; a dose converts or removes nearly all of the main solid within reach, so the amounts may depend on that assumed depth", "275 to 350 °C": "self-limited growth; a dose converts or removes nearly all of the main solid within reach, so the amounts may depend on that assumed depth", "375 °C": "self-limited growth, with solid C favoured; a dose converts or removes nearly all of the main solid within reach, so the amounts may depend on that assumed depth", "400 to 575 °C": "no growth of MoSi2, with solid C favoured; a dose converts or removes nearly all of the main solid within reach, so the amounts may depend on that assumed depth", "600 to 650 °C": "etching, with solid C favoured; a dose converts or removes nearly all of the main solid within reach, so the amounts may depend on that assumed depth"}, "rev-vdW-DF2, if a metal atom can join or leave the film with one halogen, as at a kink": {"50 to 250 °C": "no growth of MoSi2, with solid C favoured", "275 to 300 °C": "no growth of MoSi2, with solid C favoured; a dose converts or removes nearly all of the main solid within reach, so the amounts may depend on that assumed depth", "325 to 375 °C": "no growth of MoSi2, with solid C favoured", "400 to 650 °C": "no growth of MoSi2, with solid C favoured; a dose converts or removes nearly all of the main solid within reach, so the amounts may depend on that assumed depth"}}, "one_simulated_cycle": {"about": "Cycle 36 of rev-vdW-DF2's simulation at 400 °C, on each nm². Only the largest amounts are given.", "doses": [{"dose": "MoCl5", "gases_given_off_less_taken_up": {"MoCl5(g)": -92, "MoCl4(g)": 92, "SiCl4(g)": 20, "SiCl2(g)": 3.5, "Cl2(g)": 1.7}, "left_after_its_purge": {"C2*": 9.6}, "change_in_solids": {"MoSi2(s)": -5.0, "Mo(s)": 5.0}}, {"dose": "SiH3CH3", "gases_given_off_less_taken_up": {"H2(g)": 36, "SiH3CH3(g)": -24, "CH3(g)": 24, "C2H2(g)": 0.073}, "left_after_its_purge": {"Si*": 14, "C2*": 9.6}, "change_in_solids": {"MoSi2(s)": 5.0, "Mo(s)": -5.0}}]}, "simulated_window_up_to_400_°C": {"rev-vdW-DF2": "none", "r²SCAN+rVV10": "none", "optB88-vdW": "none", "RPBE": "none", "agreement": "No functional has one.", "rev-vdW-DF2, if every adsorbate crowds every other": "275 to 350 °C", "rev-vdW-DF2, if a metal atom can join or leave the film with one halogen, as at a kink": "none"}}